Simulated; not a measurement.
{"material": "amorphous SiO₂/largely crystalline HfO₂ with an oxide layer of 50% Pb and 50% Sr", "family": "dipole layers between amorphous silica and largely crystalline hafnia", "design": {"dopant": "Sr", "codopant": "Pb", "share": 50}, "added_cations_1e14_per_cm2": {"Pb": 3.63, "Sr": 3.63}, "method": "Learned potentials made this structure. NEP89 quenched the two films, and PET-MAD relaxed them, and then, with every mass set to 25 u, melted the middle of the stack at 5000 K, held it at 3200 K for 4.5 ps, cooled it to 1400 K in 9 ps and then to 100 K, and relaxed it. r²SCAN at 500 eV (PAW, Γ point, dipole correction) then relaxed it for up to 12 steps, towards 0.12 eV/Å. Atoms tagged 0 stayed where the potentials put them, and those tagged 2 moved as one body. The undoped stacks' and crystalline oxides' values were calculated beforehand in the DFT code, with the same PAW files. A threshold shift is the vacuum step of a blank, which is the same stack with a layer of HfO₂, less this stack's.", "check_against_measurements": "This method missed its check: for six elements, differences between mean shifts were 0.32 V off, where 0.25 was allowed and predicting no change gives 0.44. That supports a large change's direction, and not its size. The other quantities are unchecked. No measured shift was compared for Pb. Measured with Sr alone, in other stacks: the most negative of five caps of unknown dose (Kirsch et al., Applied Physics Letters, 2008), whose shifts were 0.25 to 0.6 V in size (Sivasubramani et al., VLSI Symposium 2007).", "limits": "There is no silicon channel, gate metal or fixed charge, and the layer was put at the interface by hand. The potentials have no explicit long-range electrostatics. PET-MAD's energies favour large dipoles more than r²SCAN's do, so it probably exaggerates differences between layers. The slab's free faces can set its gap. The melt's height is fixed by an assumed volume for each oxide, which the added thickness mostly repeats.", "note": "This is one small glass. Its step scatters from glass to glass by 0.6 to 1.2 V, depending on the layer, so only the mean of many is a prediction. A state's shares are as the DFT code divides it among the atoms, and another division would give other shares.", "zero_of_the_shifts": "The blank only adds HfO₂ to HfO₂, which should shift nothing, yet its vacuum step lies 0.26 ± 0.05 V from that of the stack with no layer, for an unknown cause. So the zero of these shifts is unsure by about that much, and those from the blank were mostly more negative than the measured ones.", "threshold_shift_of_all_cells_V": {"mean": -1.064, "standard_error": 0.081, "cells": 126, "mean_from_the_stack_with_no_layer": -0.791}, "r2SCAN": {"vacuum_step_hafnia_less_silica_eV": -1.342, "slab_gap_eV": 3.63, "highest_filled_state_shares": {"O": 0.91, "Si": 0.0, "Hf": 0.02, "Sr": 0.01, "Pb": 0.06}, "lowest_empty_state_shares": {"O": 0.42, "Si": 0.0, "Hf": 0.23, "Sr": 0.0, "Pb": 0.34}, "threshold_shift_V": -0.516, "largest_force_left_eV_per_angstrom": 0.081, "dopants": {"Pb": {"effective_coordination_number": 3.53, "oxygen_bond_angstrom": 2.379, "share_of_its_oxygens_on_Si": 0.18, "share_of_its_oxygens_on_Hf": 0.82}, "Sr": {"effective_coordination_number": 5.25, "oxygen_bond_angstrom": 2.561, "share_of_its_oxygens_on_Si": 0.62, "share_of_its_oxygens_on_Hf": 0.5}}, "Si_O_Si_bridges": 42, "oxygens_on_one_Si": 11, "O_O_bonds": 0}, "structure_from_the_learned_potentials": {"cell_angstrom": [10.5, 10.5, 29.0], "elements": "O O Si O Si O O O O O Si Si O O O O O O O Si O O Si O O O O O Si O O O O Si O Si O Si O O Si O O O Si O O O Si O Si Si Si Si Si O O O O O O O O O Si Si Si Si O Si O Si Hf O O O Hf Hf O O O O O O Hf Hf O O O O O O O O O O O O O O O Hf Hf O O Hf Hf O O Hf Hf O O O Hf O O Hf Hf Hf O Hf O O O O O Hf O O Hf Hf O Hf O O O O Hf Hf O O Hf Hf O Sr Pb Pb O O O Pb Pb Sr Sr O O Sr O O", "tags": "0001001101111000001110110011010100000101011001001011111111001111100000001122122121212221211112212222221121111222212211221121211222112111121211121111111111111111", "positions_angstrom": [[3.497, 2.172, 6.111], [4.709, 10.22, 8.438], [0.591, 2.062, 8.473], [7.484, 2.604, 9.105], [2.102, 1.363, 6.122], [1.678, 7.81, 5.014], [0.78, 2.058, 10.077], [1.858, 1.66, 12.413], [9.574, 1.588, 8.13], [8.372, 0.575, 10.483], [6.857, 4.001, 9.602], [10.354, 6.892, 11.889], [2.847, 3.559, 10.691], [1.025, 2.388, 5.456], [9.637, 4.157, 6.204], [4.038, 8.484, 5.666], [7.383, 0.137, 8.081], [5.687, 0.768, 6.271], [4.677, 8.373, 10.601], [4.149, 4.455, 11.073], [10.203, 6.398, 10.308], [10.448, 8.305, 8.746], [4.614, 1.008, 9.419], [7.927, 4.611, 10.673], [1.365, 6.654, 7.394], [8.922, 6.267, 7.825], [8.006, 7.794, 9.778], [2.325, 7.837, 9.664], [2.509, 8.99, 5.772], [6.772, 9.242, 11.77], [2.26, 10.498, 5.246], [3.201, 1.053, 10.157], [4.19, 7.248, 8.042], [8.236, 1.189, 8.948], [9.948, 6.637, 5.479], [6.011, 10.142, 7.413], [7.526, 5.428, 5.785], [3.865, 7.334, 9.656], [5.747, 3.474, 6.186], [4.314, 10.201, 12.663], [4.978, 2.168, 6.726], [9.295, 8.205, 12.013], [9.572, 5.616, 12.595], [4.911, 2.234, 8.369], [9.001, 5.64, 6.333], [5.491, 3.791, 10.443], [5.216, 6.1, 6.146], [1.629, 1.094, 7.67], [8.008, 5.183, 12.238], [0.963, 3.523, 7.833], [4.963, 8.853, 12.147], [9.374, 7.142, 9.12], [2.577, 0.375, 16.637], [2.201, 2.091, 10.929], [7.825, 7.955, 11.39], [3.973, 5.895, 10.358], [1.357, 1.491, 16.786], [1.219, 7.357, 12.525], [6.573, 4.87, 8.239], [2.074, 9.091, 7.324], [7.164, 1.24, 12.816], [5.777, 0.885, 10.537], [10.308, 0.378, 14.214], [3.216, 0.202, 18.153], [7.036, 0.468, 11.463], [6.244, 4.941, 6.632], [4.938, 7.596, 6.674], [1.471, 7.997, 8.32], [6.199, 8.6, 6.946], [1.042, 6.544, 5.795], [1.518, 5.007, 5.511], [0.704, 3.779, 6.231], [9.982, 8.676, 19.827], [6.365, 7.958, 18.023], [6.337, 6.486, 22.171], [9.837, 3.963, 21.981], [5.183, 1.506, 17.65], [8.087, 5.371, 22.463], [8.083, 9.25, 23.917], [7.947, 0.022, 20.332], [6.337, 3.962, 21.979], [1.258, 5.154, 20.32], [2.837, 6.486, 22.173], [9.749, 6.748, 18.793], [4.586, 5.372, 22.463], [1.085, 0.123, 22.449], [8.09, 6.811, 23.983], [7.968, 8.007, 20.012], [9.836, 1.243, 22.163], [5.147, 5.929, 15.592], [4.226, 8.017, 19.723], [10.309, 3.525, 14.866], [0.096, 4.351, 17.699], [4.584, 9.251, 23.921], [4.587, 6.81, 23.986], [9.68, 2.592, 19.484], [6.334, 9.214, 21.968], [4.585, 3.997, 23.932], [9.837, 6.488, 22.161], [4.584, 1.555, 23.978], [9.837, 9.217, 21.966], [6.337, 7.961, 23.554], [4.494, 4.645, 16.87], [3.134, 5.662, 17.964], [2.837, 9.212, 21.967], [6.069, 3.961, 19.809], [9.975, 4.534, 19.582], [8.871, 1.425, 16.741], [6.886, 2.455, 18.823], [1.086, 5.371, 22.462], [9.837, 7.959, 23.548], [1.087, 3.997, 23.934], [1.086, 1.555, 23.98], [6.137, 5.127, 18.22], [2.837, 7.96, 23.554], [2.836, 1.238, 22.162], [2.911, 3.962, 15.785], [10.127, 10.449, 16.074], [9.837, 2.704, 23.561], [6.336, 2.704, 23.56], [8.155, 6.161, 16.607], [7.643, 6.557, 18.548], [8.085, 3.997, 23.936], [6.47, 0.069, 18.118], [2.835, 3.962, 21.978], [4.497, 5.207, 20.417], [4.646, 0.025, 20.354], [4.585, 0.122, 22.447], [1.082, 6.81, 23.983], [6.336, 1.238, 22.165], [8.515, 1.173, 18.721], [2.863, 9.566, 19.846], [8.086, 1.555, 23.982], [2.97, 6.429, 19.694], [1.126, 10.447, 20.388], [7.978, 5.043, 20.115], [1.517, 7.963, 19.623], [1.085, 9.25, 23.92], [1.069, 3.411, 16.258], [8.086, 0.125, 22.448], [4.364, 2.982, 18.815], [9.783, 9.955, 18.377], [6.297, 9.249, 19.684], [2.836, 2.704, 23.558], [7.577, 4.147, 13.349], [4.825, 2.015, 13.721], [6.616, 7.746, 15.656], [3.413, 6.124, 13.907], [7.202, 6.637, 12.089], [5.64, 2.913, 16.306], [9.254, 8.706, 15.928], [10.314, 6.88, 16.405], [2.38, 2.716, 20.015], [1.727, 9.748, 13.239], [7.98, 3.774, 15.732], [4.282, 4.445, 12.675], [4.882, 7.684, 13.208], [9.734, 2.227, 12.885], [1.726, 9.675, 15.978], [3.946, 0.907, 15.937]]}, "structure_after_r2SCAN": {"cell_angstrom": [10.5, 10.5, 29.0], "elements": "O O Si O Si O O O O O Si Si O O O O O O O Si O O Si O O O O O Si O O O O Si O Si O Si O O Si O O O Si O O O Si O Si Si Si Si Si O O O O O O O O O Si Si Si Si O Si O Si Hf O O O Hf Hf O O O O O O Hf Hf O O O O O O O O O O O O O O O Hf Hf O O Hf Hf O O Hf Hf O O O Hf O O Hf Hf Hf O Hf O O O O O Hf O O Hf Hf O Hf O O O O Hf Hf O O Hf Hf O Sr Pb Pb O O O Pb Pb Sr Sr O O Sr O O", "tags": "0001001101111000001110110011010100000101011001001011111111001111100000001122122121212221211112212222221121111222212211221121211222112111121211121111111111111111", "positions_angstrom": [[3.497, 2.172, 6.111], [4.709, 10.22, 8.438], [0.591, 2.062, 8.473], [7.496, 2.602, 9.113], [2.102, 1.363, 6.122], [1.678, 7.81, 5.014], [0.789, 2.036, 10.082], [2.0, 1.701, 12.385], [9.574, 1.588, 8.13], [8.392, 0.555, 10.472], [6.876, 4.006, 9.584], [10.38, 6.835, 11.83], [2.874, 3.55, 10.524], [1.025, 2.388, 5.456], [9.637, 4.157, 6.204], [4.038, 8.484, 5.666], [7.383, 0.137, 8.081], [5.687, 0.768, 6.271], [4.767, 8.334, 10.511], [4.145, 4.45, 10.99], [10.219, 6.342, 10.253], [10.448, 8.305, 8.746], [4.631, 1.004, 9.41], [7.976, 4.663, 10.58], [1.365, 6.654, 7.394], [8.922, 6.267, 7.825], [8.012, 7.78, 9.752], [2.338, 7.868, 9.664], [2.509, 8.99, 5.772], [6.804, 9.21, 11.726], [2.26, 10.498, 5.246], [3.208, 1.024, 10.126], [4.19, 7.248, 8.042], [8.236, 1.189, 8.948], [9.948, 6.637, 5.479], [6.011, 10.142, 7.413], [7.526, 5.428, 5.785], [3.87, 7.33, 9.63], [5.747, 3.474, 6.186], [4.354, 10.161, 12.492], [4.978, 2.168, 6.726], [9.35, 8.169, 11.94], [9.575, 5.604, 12.567], [4.911, 2.234, 8.369], [9.001, 5.64, 6.333], [5.522, 3.798, 10.432], [5.216, 6.1, 6.146], [1.629, 1.094, 7.67], [8.03, 5.158, 12.162], [0.963, 3.523, 7.833], [5.015, 8.804, 12.057], [9.381, 7.132, 9.105], [2.606, 0.044, 16.192], [2.249, 2.105, 10.881], [7.865, 7.934, 11.36], [3.953, 5.889, 10.304], [1.402, 1.172, 16.309], [1.278, 7.243, 12.42], [6.573, 4.87, 8.239], [2.074, 9.091, 7.324], [7.198, 1.185, 12.801], [5.808, 0.893, 10.514], [10.368, 0.106, 13.761], [3.247, -0.14, 17.698], [7.043, 0.434, 11.448], [6.244, 4.941, 6.632], [4.938, 7.596, 6.674], [1.471, 7.997, 8.32], [6.199, 8.6, 6.946], [1.042, 6.544, 5.795], [1.518, 5.007, 5.511], [0.704, 3.779, 6.231], [10.076, 8.278, 19.312], [6.444, 7.544, 17.544], [6.432, 6.067, 21.65], [9.932, 3.544, 21.461], [5.236, 1.098, 17.199], [8.181, 4.951, 21.943], [8.177, 8.83, 23.396], [8.039, -0.378, 19.82], [6.431, 3.542, 21.459], [1.367, 4.751, 19.816], [2.931, 6.066, 21.652], [9.846, 6.344, 18.309], [4.681, 4.952, 21.942], [1.18, -0.296, 21.928], [8.184, 6.392, 23.463], [8.068, 7.617, 19.508], [9.93, 0.823, 21.642], [5.23, 5.639, 15.223], [4.31, 7.618, 19.205], [10.351, 3.281, 14.458], [0.287, 3.977, 17.25], [4.678, 8.831, 23.4], [4.681, 6.391, 23.466], [9.707, 2.238, 18.946], [6.428, 8.795, 21.447], [4.679, 3.578, 23.412], [9.931, 6.069, 21.641], [4.679, 1.136, 23.457], [9.931, 8.798, 21.445], [6.432, 7.541, 23.033], [4.606, 4.292, 16.423], [3.189, 5.278, 17.458], [2.931, 8.792, 21.446], [6.164, 3.553, 19.32], [10.074, 4.173, 19.086], [8.9, 1.023, 16.243], [6.942, 2.035, 18.327], [1.18, 4.952, 21.941], [9.931, 7.539, 23.028], [1.182, 3.578, 23.413], [1.18, 1.135, 23.459], [6.266, 4.702, 17.722], [2.931, 7.541, 23.034], [2.93, 0.818, 21.641], [3.057, 3.588, 15.273], [10.166, 10.07, 15.586], [9.931, 2.285, 23.041], [6.43, 2.284, 23.039], [8.26, 5.783, 16.133], [7.742, 6.161, 18.058], [8.179, 3.577, 23.415], [6.531, -0.347, 17.603], [2.929, 3.542, 21.458], [4.603, 4.824, 19.898], [4.734, -0.378, 19.834], [4.679, -0.298, 21.927], [1.176, 6.39, 23.463], [6.43, 0.819, 21.645], [8.588, 0.775, 18.217], [2.944, 9.153, 19.344], [8.18, 1.136, 23.461], [3.059, 6.028, 19.193], [1.2, 10.036, 19.868], [8.064, 4.648, 19.63], [1.608, 7.557, 19.118], [1.179, 8.83, 23.399], [1.194, 3.092, 15.752], [8.18, -0.295, 21.928], [4.43, 2.586, 18.376], [9.859, 9.552, 17.854], [6.382, 8.841, 19.17], [2.93, 2.284, 23.037], [7.549, 4.068, 13.175], [4.706, 1.988, 13.516], [6.748, 7.448, 15.196], [3.38, 6.057, 13.829], [7.231, 6.628, 12.071], [5.684, 2.544, 15.877], [9.308, 8.322, 15.381], [10.385, 6.485, 15.829], [2.399, 2.291, 19.469], [1.868, 9.624, 12.883], [8.026, 3.358, 15.409], [4.213, 4.419, 12.58], [4.862, 7.638, 13.106], [9.77, 2.019, 12.538], [1.768, 9.334, 15.533], [3.966, 0.571, 15.495]]}, "run_times": ["melt and quench of 2 cells with the learned potential PET-MAD, 64 runs (160 atoms): 3,573 to 6,079 s each on 4 vCPUs (AMD EPYC, Intel Xeon).", "r²SCAN relaxation, 128 runs (160 atoms): 104 to 586 s each on 16 vCPUs (AMD EPYC, Intel Xeon).", "HSE06 single point, 4 runs (160 atoms): 405 to 635 s each on 16 vCPUs (AMD EPYC)."]}